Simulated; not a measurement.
{"material": "amorphous Si₈₁Al₁₉ oxynitride with 50% N", "nominal_atomic_percent": {"Al": 7.53, "N": 30.19, "O": 30.19, "Si": 32.09}, "how_its_cells_were_made": "The learned potential PET-MAD-S 1.6 cooled 6 melts of about 99 atoms (starting temperature 4000 to 4400 K) at 87 to 96 K/ps, with its pressure corrected to DFT's, to 45% of their starting temperature, and then to 300 K in a few ps. VASP, in r²SCAN+rVV10 without spin, then relaxed each glass's atoms and volume at 0 K. Springs kept the hot anions from pairing. So fast a quench leaves more disorder than a real glass has, and the composition may really crystallise or unmix.", "cell": "Number 5 of 6. One cell's values scatter about the glass's.", "atoms_in_the_cell": {"Al": 8, "N": 30, "O": 29, "Si": 31}, "structure": {"method": "A learned potential's quench, last relaxed in r²SCAN+rVV10 by our DFT code.", "cubic_cell_side_angstrom": 10.422, "positions_angstrom": {"Al": [[1.8, 1.52, 3.26], [8.69, 9.85, 10.09], [6.91, 0.74, 8.1], [1.2, 3.9, 0.57], [6.4, 2.47, 5.62], [2.0, 7.47, 2.74], [9.05, 2.71, 0.65], [5.06, 7.86, 3.46]], "N": [[4.23, 4.22, 3.34], [3.07, 3.85, 0.85], [9.9, 2.39, 4.47], [5.05, 4.75, 7.14], [2.59, 7.37, 1.03], [5.54, 7.28, 1.59], [0.64, 5.57, 10.28], [1.73, 10.19, 9.86], [5.52, 2.48, 1.61], [6.43, 10.22, 2.13], [4.89, 2.04, 6.7], [2.6, 4.07, 8.32], [8.17, 6.05, 5.78], [9.18, 0.83, 6.13], [6.38, 0.76, 9.91], [8.48, 8.49, 6.51], [7.05, 1.51, 4.22], [4.51, 9.07, 10.3], [7.17, 2.54, 7.56], [10.32, 3.44, 1.7], [5.11, 3.37, 9.44], [1.73, 7.67, 8.71], [6.14, 10.01, 6.87], [1.4, 0.05, 4.3], [6.62, 4.29, 5.12], [9.96, 3.39, 7.39], [9.01, 10.15, 3.52], [1.05, 2.45, 9.8], [0.85, 0.69, 1.92], [8.78, 3.98, 9.75]], "O": [[1.35, 1.93, 6.88], [8.39, 10.29, 8.43], [0.37, 6.89, 6.37], [0.53, 8.35, 2.82], [9.54, 4.91, 3.84], [7.99, 7.95, 2.46], [3.85, 1.2, 10.35], [6.51, 8.73, 4.42], [0.29, 9.55, 7.66], [8.03, 2.09, 1.88], [3.4, 1.75, 2.81], [8.23, 6.33, 0.41], [3.68, 10.35, 7.98], [3.35, 8.51, 3.59], [9.28, 6.49, 8.4], [2.74, 4.22, 5.63], [7.39, 4.96, 7.86], [9.97, 8.71, 10.09], [7.05, 5.41, 3.04], [3.97, 10.36, 5.28], [7.27, 8.74, 0.12], [5.02, 6.43, 4.39], [2.25, 8.62, 6.06], [3.01, 6.4, 6.85], [6.08, 7.2, 6.71], [9.5, 0.95, 0.05], [2.06, 5.99, 3.63], [3.72, 6.04, 9.78], [1.59, 3.43, 3.62]], "Si": [[0.79, 9.02, 9.12], [10.33, 3.6, 3.32], [6.56, 5.59, 6.59], [8.4, 3.69, 8.13], [10.28, 2.18, 6.19], [7.25, 7.32, 1.18], [5.99, 9.8, 0.46], [3.66, 4.27, 9.73], [0.31, 9.92, 3.05], [6.77, 8.58, 6.21], [1.18, 2.97, 8.19], [5.51, 3.23, 7.79], [4.2, 7.47, 0.51], [1.79, 7.4, 6.99], [9.22, 6.92, 6.79], [1.93, 6.63, 10.06], [7.56, 9.34, 3.17], [0.79, 0.99, 0.25], [8.72, 1.12, 4.47], [5.62, 5.04, 3.85], [4.6, 0.37, 6.71], [9.36, 5.62, 9.82], [5.29, 1.99, 10.42], [2.67, 9.53, 4.82], [3.38, 4.86, 6.96], [6.68, 1.54, 2.5], [2.7, 4.61, 4.07], [9.25, 9.88, 7.08], [3.99, 3.06, 2.1], [8.05, 5.17, 4.38], [3.4, 10.27, 9.58]]}}, "density": {"method": "The volume that VASP's r²SCAN+rVV10 gave after the learned potential's quench.", "known_error": "It was 4% from the measured density (root mean square) in 45 oxide glasses and dense films.", "g_per_cm3": 2.89}, "thermal_conductivity": {"method": "Calculated by the harmonic theory of Allen and Feldman, in r²SCAN+rVV10 without spin, by our plane-wave PAW DFT code. That relaxed the cell's atoms again at its volume, to 0.003 eV/Å, and found its force constants by perturbation theory, at 500 eV and Γ. They were interpolated to 4×4×4 wavevectors, with the long-ranged forces of the Born charges. A mode's diffusivity sums its couplings to the others by the heat flux, and we gave that sum's delta function a Gaussian's standard deviation of 1.7 meV, which is four spacings of the lower half of the modes. The modes have Bose–Einstein statistics, and the structure is frozen at every temperature. Anharmonicity, the long free paths of sound waves, any electrons' heat and a film's interfaces are left out.", "known_error": "It usually reads low, and it failed its check on films. For about 55 bulk oxide glasses at room temperature, it gave a median 0.8 of the measured value, and 0.65 to 1.1 for eight in ten. About a quarter of those were measured as diffusivities, which we multiplied by our own heat capacities. For 19 oxide and nitride films the median was 0.8 too, but that range was 0.5 to 1.6, and it predicted the changes between one laboratory's films no better than assuming none. In–Zn and In–Ga–Zn oxides read 0.45 to 0.75, and no oxide of Hf or Zr could be checked. Other temperatures are nearly unchecked, and the cold values can be much lower still, as Si₃N₄'s was at 100 K.", "cautions": ["Some of these results are doubtful; see the notes after them."], "at_300_k_w_per_m_k": 1.31, "along_x_y_and_z_at_300_k_w_per_m_k": [1.38, 1.24, 1.3], "by_temperature_w_per_m_k": {"100 K": 0.506, "150 K": 0.797, "200 K": 1.02, "250 K": 1.18, "300 K": 1.31, "400 K": 1.47, "500 K": 1.57, "600 K": 1.63}, "notes_on_the_results": {"cautions": ["In this cell, halving or doubling the Gaussian changes the value at 100 K by 14%."]}}, "dielectric_response": {"method": "Perturbation theory in r²SCAN+rVV10 by our DFT code, on a shifted 2×2×2 mesh, with the ions' part from the harmonic modes at Γ. One soft mode can dominate that part in a cell.", "known_error": "These weren't themselves checked against measurements. In 356 oxide cells both constants were a median 2% above those of a method in VASP, whose static constant erred by about 25% against measured oxides. That one was 1.6 to 1.8 times too high for five of nine films with much La or Zr, and only 0.4 to 0.6 of the four highest measured constants, those of Nb₂O₅, SrTa₂O₆, LaLuO₃ and a bismuth borate.", "electronic_dielectric_constant": 3.28, "static_dielectric_constant": 7.06, "mean_born_charges_e": {"Al": 2.76, "N": -2.27, "O": -1.9, "Si": 3.26}}, "run_times": ["r²SCAN+rVV10 relaxation, perturbation theory with a field and Allen–Feldman sums in our DFT code (98 atoms): 370 s on 16 vCPUs (AMD EPYC)."]}